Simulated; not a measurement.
{"formula": "PmCmV2O8", "space_group": "I-4m2", "property": "band gap", "method": {"name": "HSE06, without phonons or spin–orbit coupling, but for the values that name the coupling", "program": "our DFT code", "known_error": "We have no test on such magnets, and in our tests on four magnetic dioxides of actinides HSE06 missed the measured gap by 0.3 eV on average."}, "notes": ["Real 4f levels can lie within the gap, and absorb light below it.", "That is with the moments along c, and is only an estimate, since a magnet's band edges may be other states in the two methods.", "The remaining notes are on the crystal's structure and ground state.", "Nearly all the compounds of Cm from which the hull is built are copies of like elements' compounds, so a missing competing phase is likelier than usual.", "Pm is calculated as trivalent, with its 4f electrons held in the core, so their moment and levels are left out. Its PAW file is pslibrary's, regenerated with an added f projector that was set by agreement with VASP.", "The ground state's values with spin–orbit coupling are our DFT code's without it, plus the changes that VASP finds in r²SCAN, since our DFT code can't add it with our PAW files that hold 4f electrons in the core.", "r²SCAN can choose the wrong magnetic order, or give one to a crystal that really has none."], "caution": "The crystal's structure or ground state is in some doubt; see the notes after the results.", "structure": {"cell": {"a": 7.307, "c": 6.408}, "sites": [["Pm", "2a", 0, 0, 0], ["Cm", "2c", 0, 0.5, 0.25], ["V", "2b", 0, 0, 0.5], ["V", "2d", 0, 0.5, 0.75], ["O", "8i", 0.1806, 0, 0.6697], ["O", "8i", 0.3193, 0, 0.0807]], "relaxed_in": "r²SCAN", "starting_structure": "a guess, made by putting other elements into another crystal's structure, with its cell estimated from like compounds, by learned potentials and a fit to DFT's volumes"}, "values": {"band_gap_eV": 4.13, "gap_type": "direct", "valence_top_at": "Γ", "conduction_bottom_at": "Γ", "least_direct_gap_eV": 4.13, "band_gap_with_spin_orbit_eV": 3.52}, "ground_state": {"method": "r²SCAN", "program": "our DFT code", "energy_above_hull_meV_per_atom": 0, "band_gap_eV": 2.6, "band_gap_with_spin_orbit_eV": 1.99, "magnetic_order_without_4f_moments": "ferromagnetic", "kind_of_order_is_decided_in_this_method": false}, "notes_on_the_results": {"notes": ["Both edges belong to the majority spin.", "The gap with spin–orbit coupling is HSE06's, less the 0.61 eV that the coupling takes from the gap in VASP's r²SCAN on this structure.", "The remaining notes are on the crystal's structure and ground state.", "The magnetic order is undecided, since the lowest states are too close to rank with confidence.", "The gap depends on the order: in r²SCAN and on the same k-points, another state, with opposed spins and no net moment, has a gap that is 0.13 eV wider.", "The ground state's band edges weren't searched for again with spin–orbit coupling, so its gap with that may be too wide."]}, "run_times": {"this_property": ["Our DFT code, HSE06 single point with band energies (12 atoms, 45 k-points, bands at 4 k-points, spin-polarised): 3.2 min on 16 vCPUs (Intel Xeon)."]}}